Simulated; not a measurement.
{"material": "amorphous Ge₂₈Se₃₉S₃₃", "family": "selector and phase-change alloys", "design": {"base": "Ge", "second": "Se", "second_percent": 39, "third": "S", "third_percent": 33, "fourth": null, "fourth_percent": 0}, "nominal_atomic_percent": {"Ge": 28.0, "S": 33.0, "Se": 39.0}, "method": "One cell of this glass, which learned potentials quenched from the melt and DFT then relaxed. One cell's values scatter about the glass's. The melts were cooled under a load, which was chosen to bring six trial glasses near their measured densities. So fast a quench leaves more disorder than a real glass has, and the composition may really crystallise or unmix. VASP then calculated the cells in r²SCAN+rVV10 at one k-point, without spin. A cell counts as relaxed if no force is over 0.15 eV/Å. A learned potential proposes how the ions follow a strain or a field, and directions in which it slides are pinned. That can leave one cell's modulus a fifth too high. The moduli are Voigt's averages, an upper bound. Neighbours are counted within 0.4 Å of the sum of their covalent radii but not across four-membered rings, and their means are over the atoms. The mean bond length averages each kind of bond's median. The formation energy is from the elements' crystals and molecules, whose runs had their own cutoff and k-meshes, with no correction. The electrons' responses are plain r²SCAN's. The spectrum is of independent electrons on a finer mesh, with the empty bands raised by HSE06's shift. Tauc's line is fitted where α is 100,000 to 400,000 per cm. The index is at 1550 nm, from that spectrum alone. The index leaves out the defects' absorption, below the Tauc gap or under 0.25 eV in r²SCAN. A nearly gapless cell's index can be a fifth from the others'.", "check_against_measurements": {"summary": "Against measurements on chalcogenide films and glasses, this method's mean error, and its root-mean-square error in a change, were: density 3% low and 4% (32 cases, and 1 with no value); Young's modulus 14% low and 20% (32 cases); index 7% high and 11% (18 cases); dielectric constant κ 4% high and 24% (8 cases, and 2 with no value); Tauc gap 22% low and 29% (27 cases). Over amorphous materials of all sorts, they were 1% high and 2% for 50 bond lengths, and 1% high and 13% for 53 coordination numbers. Between like materials the Tauc gap did no better than predicting no change. There were too few cases to judge dielectric constant κ. No formation energy or thermal conductivity was compared.", "properties": {"density": {"bar": "met", "least_change_taken_as_resolved": "10%"}, "Young's modulus": {"bar": "missed, with an error in a change of 20%, against a bar of 13% and 44% for predicting no change", "least_change_taken_as_resolved": "22%"}, "refractive index": {"bar": "missed, with an error in a change of 11%, against a bar of 3.5% and 22% for predicting no change", "least_change_taken_as_resolved": "13%"}, "mean bond length": {"bar": "missed, with an error in a change of 2.7% among films, against a bar of 2% and 22% for predicting no change", "least_change_taken_as_resolved": "4%"}, "mean coordination number": {"bar": "missed, with an error in a change of 13% (15% among films), against a bar of 10% and 69% for predicting no change", "least_change_taken_as_resolved": "17%"}}, "failed": {"Tauc gap, between like materials": "an error in a change of 29%, against a bar of 9% and 24% for predicting no change"}}, "atoms_in_the_cell": {"Ge": 28, "S": 33, "Se": 39}, "density_g_per_cm3": 3.431, "youngs_modulus_gpa": 11.94, "mean_coordination": 2.56, "mean_bond_length_angstrom": 2.3, "formation_energy_ev_per_atom": -0.2, "static_dielectric_constant": 6.838, "refractive_index": 2.233, "tauc_gap_ev": 1.938, "bulk_modulus_gpa": 9.501, "shear_modulus_gpa": 4.626, "electronic_dielectric_constant": 4.968, "hse06_gap_between_levels_at_gamma_ev": 1.631, "failures": [], "structure_from_the_learned_potential": {"cubic_cell_side_angstrom": 14.364, "positions_angstrom": {"Ge": [[14.355, 5.701, 2.919], [3.163, 4.2, 1.983], [12.819, 0.85, 13.511], [1.341, 8.968, 12.405], [12.965, 6.338, 9.477], [10.762, 1.532, 4.52], [3.699, 6.705, 7.488], [9.52, 5.931, 0.039], [6.01, 4.444, 3.642], [5.414, 12.827, 0.564], [12.011, 13.56, 2.203], [6.775, 12.447, 10.221], [4.846, 0.83, 8.883], [3.482, 9.078, 5.701], [4.534, 11.844, 7.649], [1.52, 13.584, 7.391], [13.742, 14.05, 5.353], [1.543, 2.245, 10.512], [9.658, 10.806, 10.829], [12.326, 7.646, 6.786], [5.534, 1.62, 1.633], [0.546, 8.203, 4.297], [12.297, 3.228, 11.237], [8.545, 3.478, 6.299], [12.33, 10.67, 12.104], [4.105, 4.331, 9.201], [11.116, 6.82, 2.442], [4.232, 9.858, 14.103]], "S": [[4.618, 7.171, 5.52], [9.687, 0.329, 6.108], [4.05, 2.815, 0.466], [2.479, 8.567, 7.645], [12.271, 5.143, 3.387], [1.617, 0.659, 12.072], [10.029, 3.607, 4.677], [11.382, 12.232, 10.816], [3.19, 3.64, 11.132], [4.642, 11.824, 13.114], [5.657, 10.796, 9.239], [12.576, 12.578, 4.173], [7.816, 11.485, 11.937], [12.083, 8.317, 8.902], [1.159, 6.116, 4.77], [10.605, 9.231, 12.101], [8.455, 13.282, 8.958], [11.483, 6.987, 0.243], [2.645, 4.733, 7.558], [6.475, 0.342, 0.048], [2.418, 11.859, 8.417], [13.309, 3.034, 13.213], [9.759, 3.831, 13.671], [3.937, 3.698, 4.016], [14.211, 7.814, 2.188], [9.358, 4.248, 8.222], [2.182, 9.658, 4.014], [3.601, 13.264, 1.779], [13.685, 9.173, 5.86], [5.054, 6.351, 9.24], [13.685, 13.531, 7.567], [7.902, 1.321, 6.181], [7.957, 6.982, 13.152]], "Se": [[5.32, 14.196, 10.956], [9.215, 9.792, 8.721], [5.286, 13.953, 6.948], [11.111, 11.637, 1.086], [11.446, 5.434, 11.045], [5.329, 9.707, 1.86], [5.925, 2.903, 8.696], [10.576, 0.487, 13.261], [13.065, 1.889, 4.974], [10.24, 0.757, 2.345], [13.891, 0.193, 1.198], [6.962, 11.372, 1.595], [2.487, 1.327, 8.374], [7.627, 3.581, 13.164], [13.08, 11.047, 14.318], [5.013, 10.859, 5.58], [7.534, 5.377, 11.675], [3.612, 6.47, 1.613], [13.138, 5.48, 7.271], [10.862, 2.637, 8.478], [14.027, 14.071, 11.75], [7.336, 2.769, 2.589], [10.927, 8.849, 3.669], [1.906, 9.802, 0.194], [14.356, 10.274, 10.958], [0.822, 6.292, 10.361], [6.882, 5.07, 5.768], [8.671, 11.721, 7.446], [10.56, 1.666, 10.818], [3.278, 9.091, 11.051], [4.769, 8.137, 12.581], [5.92, 6.337, 2.161], [0.513, 6.753, 12.626], [1.748, 13.904, 5.086], [8.914, 5.934, 2.316], [13.883, 2.829, 9.451], [0.842, 3.874, 1.71], [10.218, 7.79, 5.618], [4.672, 0.136, 3.263]]}}, "structure_relaxed_by_dft": {"cubic_cell_side_angstrom": 14.401, "positions_angstrom": {"Ge": [[14.382, 5.7, 2.903], [3.187, 4.235, 1.986], [12.839, 0.841, 13.539], [1.368, 8.913, 12.449], [13.029, 6.343, 9.491], [10.72, 1.541, 4.516], [3.706, 6.711, 7.484], [9.573, 5.909, 14.384], [6.028, 4.458, 3.666], [5.416, 12.876, 0.59], [12.052, 13.648, 2.176], [6.761, 12.519, 10.255], [4.814, 0.831, 8.909], [3.457, 9.105, 5.716], [4.525, 11.886, 7.685], [1.492, 13.621, 7.416], [13.735, 14.131, 5.371], [1.526, 2.236, 10.575], [9.689, 10.883, 10.908], [12.367, 7.623, 6.801], [5.546, 1.659, 1.643], [0.539, 8.217, 4.283], [12.327, 3.23, 11.281], [8.569, 3.533, 6.366], [12.366, 10.693, 12.189], [4.11, 4.33, 9.214], [11.148, 6.802, 2.416], [4.287, 9.887, 14.104]], "S": [[4.601, 7.197, 5.5], [9.654, 0.325, 6.1], [4.097, 2.887, 0.449], [2.445, 8.557, 7.64], [12.303, 5.1, 3.349], [1.629, 0.661, 12.15], [10.033, 3.642, 4.71], [11.465, 12.247, 10.842], [3.224, 3.62, 11.154], [4.579, 11.906, 13.168], [5.699, 10.836, 9.247], [12.571, 12.67, 4.167], [7.832, 11.6, 11.985], [12.114, 8.311, 8.916], [1.152, 6.127, 4.756], [10.583, 9.315, 12.232], [8.462, 13.372, 9.023], [11.56, 6.958, 0.217], [2.67, 4.727, 7.548], [6.49, 0.361, 0.065], [2.405, 11.898, 8.454], [13.349, 3.031, 13.257], [9.829, 3.79, 13.677], [3.95, 3.711, 4.028], [14.221, 7.823, 2.176], [9.399, 4.351, 8.273], [2.166, 9.703, 4.024], [3.611, 13.317, 1.821], [13.72, 9.168, 5.868], [5.047, 6.362, 9.255], [13.691, 13.554, 7.583], [7.91, 1.384, 6.335], [7.996, 6.933, 13.112]], "Se": [[5.246, 14.227, 10.991], [9.143, 9.853, 8.845], [5.306, 13.984, 6.981], [11.165, 11.678, 1.123], [11.504, 5.451, 11.062], [5.337, 9.753, 1.847], [5.927, 2.898, 8.695], [10.616, 0.434, 13.315], [13.012, 1.929, 5.066], [10.299, 0.837, 2.296], [13.958, 0.205, 1.185], [6.981, 11.407, 1.574], [2.462, 1.327, 8.419], [7.705, 3.519, 13.121], [13.136, 11.085, 14.397], [4.994, 10.881, 5.616], [7.603, 5.309, 11.638], [3.633, 6.515, 1.673], [13.209, 5.458, 7.288], [10.885, 2.697, 8.493], [14.094, 14.083, 11.814], [7.357, 2.765, 2.65], [10.976, 8.814, 3.675], [1.973, 9.694, 0.206], [14.364, 10.201, 11.03], [0.865, 6.29, 10.328], [6.898, 5.111, 5.795], [8.799, 11.816, 7.534], [10.593, 1.69, 10.767], [3.281, 9.147, 11.058], [4.861, 8.225, 12.517], [5.95, 6.278, 2.099], [0.631, 6.66, 12.62], [1.72, 14.014, 5.117], [8.938, 5.957, 2.262], [13.897, 2.807, 9.482], [0.864, 3.882, 1.719], [10.269, 7.726, 5.612], [4.634, 0.213, 3.279]]}}, "run_times": ["melt and quench on a learned NEP in LAMMPS, and an anneal on PET-MAD-S 1.6, 6 runs (100 atoms): 745 to 1,167 s each on 4 vCPUs (AMD EPYC, Intel Xeon).", "r²SCAN+rVV10 relaxation in VASP, 6 runs (100 atoms): 338 to 1,662 s each on 16 vCPUs (AMD EPYC, Intel Xeon).", "r²SCAN response to a field in VASP, 4 runs (100 atoms): 1,406 to 2,686 s each on 16 vCPUs (AMD EPYC).", "r²SCAN+rVV10 force constants in VASP, 4 runs (100 atoms): 485 to 995 s each on 16 vCPUs (AMD EPYC).", "r²SCAN+rVV10 elastic constants in VASP, 5 runs (100 atoms): 706 to 1,433 s each on 16 vCPUs (AMD EPYC, Intel Xeon).", "HSE06 levels in VASP, 4 runs (100 atoms): 154 to 248 s each on 16 vCPUs (AMD EPYC, Intel Xeon).", "r²SCAN optical spectrum in VASP, 4 runs (100 atoms): 420 to 1,637 s each on 16 vCPUs (AMD EPYC, Intel Xeon).", "r²SCAN+rVV10 elastic constants in VASP, with no result: 1,865 s on 16 vCPUs (Intel Xeon)."]}